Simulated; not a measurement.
{"formula": "Zr5ZnAl4", "space_group": "P4/mmm", "property": "electric field gradients and quadrupole couplings", "method": {"name": "r²SCAN", "program": "dft", "known_error": "In our tests on 74 crystals, none a known magnet or with a U, 83 quadrupole couplings lay typically 10% from the measured ones, but small ones can be far off, and in four salts with nearly degenerate d orbitals Fe's Mössbauer splittings were mostly 1.6 to 3 times too large."}, "notes": ["The gradients are for atoms at rest. Vzz is the tensor's principal value of largest size. A coupling is the size of eQVzz/h, for the isotope's tabulated quadrupole moment Q (Stone, IAEA, INDC(NDS)-0833, 2021). A site's number counts its element's sites in the structure's order.", "The gradients are those of the magnetic state, whose order, uneven filling of the orbitals or slight distortion can give a site a gradient or an asymmetry that the structure's symmetry forbids. Where it makes a site's atoms differ, the largest is given. An NQR line leaves out the hyperfine field of that order, which would split it."], "caution": "Some of these results are doubtful; see the notes after them.", "values": {"sites": {"Zr1": {"Vzz_1e21_V_per_m2": 3.71, "asymmetry": 0.0, "isotope": "91Zr", "quadrupole_coupling_size_MHz": 15.8, "highest_NQR_line_MHz": 4.74}, "Zr2": {"Vzz_1e21_V_per_m2": 3.89, "asymmetry": 0.0, "isotope": "91Zr", "quadrupole_coupling_size_MHz": 16.6, "highest_NQR_line_MHz": 4.97}, "Zr3": {"Vzz_1e21_V_per_m2": 2.1, "asymmetry": 0.0, "isotope": "91Zr", "quadrupole_coupling_size_MHz": 8.95, "highest_NQR_line_MHz": 2.69}, "Zn": {"Vzz_1e21_V_per_m2": -3.68, "asymmetry": 0.0, "isotope": "67Zn", "quadrupole_coupling_size_MHz": 10.9, "highest_NQR_line_MHz": 3.26}, "Al1": {"Vzz_1e21_V_per_m2": -2.71, "asymmetry": 0.0, "Vzz_axis": "along c", "isotope": "27Al", "quadrupole_coupling_size_MHz": 9.62, "highest_NQR_line_MHz": 2.89}, "Al2": {"Vzz_1e21_V_per_m2": -2.62, "asymmetry": 0.0, "Vzz_axis": "along c", "isotope": "27Al", "quadrupole_coupling_size_MHz": 9.3, "highest_NQR_line_MHz": 2.79}}}, "structure": {"cell": {"a": 3.04, "c": 20.605}, "sites": [["Zr", "1a", 0, 0, 0], ["Zr", "2g", 0, 0, 0.203], ["Zr", "2g", 0, 0, 0.4038], ["Zn", "1d", 0.5, 0.5, 0.5], ["Al", "2h", 0.5, 0.5, 0.1014], ["Al", "2h", 0.5, 0.5, 0.3038]], "relaxed_in": "r²SCAN", "starting_structure": "a calculated one from the Alexandria database"}, "ground_state": {"method": "r²SCAN", "program": "dft", "energy_above_hull_meV_per_atom": 75, "magnetic_order": "ferromagnetic", "kind_of_order_is_decided_in_this_method": false}, "notes_on_the_results": {"notes": ["By Löwdin's projections, Al1's p orbital along the axis of Vzz holds 0.92 electrons, and the two across it 0.73 each on average; Al2's p orbital along the axis of Vzz holds 0.93 electrons, and the two across it 0.74 each on average. These counts move charge from anions to cations, so they compare only between sites with like neighbours, and to about 0.03 electron. In our tests an imbalance of under 0.2 electron followed the gradient poorly.", "At Zr1, Zr2, Zr3 and Zn, a coarser mesh of k-points may change the gradient by up to a quarter, or by 0.04 × 10²¹ V/m² where it is small.", "The remaining notes are on the crystal's structure and ground state.", "The magnetic order is undecided, since the lowest states are too close to rank with confidence. DFT often gives a metal weak moments that the real one lacks, so this one's may not be real."]}, "run_times": {"this_property": ["r²SCAN single point with electric field gradients, 2 runs (10 atoms, spin-polarised): 50 s (968 k-points) and 58 s (2,166 k-points) on 16 vCPUs (AMD EPYC).", "r²SCAN single point (10 atoms, 512 k-points, spin-polarised): 20 s on 16 vCPUs (AMD EPYC).", "Together these used 34 vCPU-minutes."]}}